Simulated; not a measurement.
{"formula": "HfO2", "space_group": "Pca2_1", "property": "phonon-limited carrier mobility", "of": {"carriers": "electrons"}, "method": {"name": "Iterated Boltzmann equation with all phonons and electron–phonon matrix elements in PBEsol at the structure given, dipoles and quadrupoles included, on bands that our own script fitted to HSE06's, with spin–orbit coupling in the bands but not in the permittivities", "program": "ABINIT 10.8.3, and our DFT code for HSE06's bands", "known_error": "It leaves out defects and polarons, and in our tests on oxides of early transition metals, for KTaO₃'s and anatase's electrons, it gave five and eight times the measured mobilities."}, "notes": ["The conductivity mass is the harmonic mean over three axes.", "Values without an axis are means over directions.", "The acoustic phonons' share is that of the resistivity's mean over directions, on the coarser mesh of wavevectors.", "The remaining notes are on the crystal's structure and ground state.", "The gap in r²SCAN is typically 20 to 30% too narrow, by our tests."], "values": {"drift_mobility_300K_cm2_per_V_s": 8.7, "drift_mobility_by_axis_300K_cm2_per_V_s": {"a": 7.2, "b": 7.0, "c": 12}, "weighted_mobility_300K_cm2_per_V_s": 77, "diffusion_coefficient_300K_cm2_per_s": 0.22, "momentum_relaxation_time_300K_fs": 10, "acoustic_branches_share_of_resistance_to_nearest_5_percent": 10, "conductivity_mass_300K_in_electron_masses": 2.1, "conductivity_mass_by_axis_300K_in_electron_masses": {"a": 2.8, "b": 2.8, "c": 1.4}, "density_of_states_mass_of_all_valleys_300K_in_electron_masses": 4.3, "effective_density_of_states_300K_1e19_per_cm3": 22, "modelled_seebeck_coefficient_at_1e18_per_cm3_300K_microvolt_per_K": -610, "modelled_highest_power_factor_300K_microwatt_per_cm_K2": 6.6, "electronic_permittivity": 4.4, "static_permittivity": 23.4, "highest_phonon_energy_meV": 96}, "structure": {"cell": {"a": 5.247, "b": 5.031, "c": 5.06}, "sites": [["Hf", "4a", 0.0325, 0.233, 0], ["O", "4a", 0.133, 0.43, 0.3602], ["O", "4a", 0.2321, 0.9611, 0.7499]], "relaxed_in": "r²SCAN", "starting_structure": "a calculated one from the Materials Project"}, "ground_state": {"method": "r²SCAN", "program": "our DFT code", "energy_above_hull_meV_per_atom": 20, "magnetic_order": "none"}, "notes_on_the_results": {"notes": ["The electrons lie in four valleys near k = (0.25, 0.5, 0.35) in the cell's reciprocal vectors. The band's next minimum is 0.17 eV further from the gap, in two valleys near k = (0.1, 0.5, 0) in the cell's reciprocal vectors. The valleys' places and number are PBEsol's.", "The permittivities are PBEsol's, with its gap widened by 1.77 eV, as much as HSE06 widens it between PBEsol's edges. With so large a part from the lattice, this calculation tends to overstate the static permittivity, sometimes twofold or more. 1/ε∞ − 1/ε₀, together with the polar phonons' energy, sets how strongly those of long wavelength scatter. The polar phonons that scatter most may lie below the highest. At shorter wavelengths the scattering keeps more of PBEsol's own screening.", "The Seebeck coefficient and the power factor are from a model with these carriers alone, in which the conductivity is a power of the energy, fitted to the Boltzmann equation's solution. The power factor is the highest within the doping that the model covers, at about 2 × 10²⁰ per cm³. The model leaves out scattering by dopants, screening by their carriers, and phonon drag. In our tests on 19 samples of seven crystals, within the doping that it covers, the model gave 0.3 to 1.4 times the measured Seebeck coefficients, and typically 0.8 times. It gave 1.2 to 6 times four measured power factors. Whether a crystal with so wide a gap can be doped that far isn't calculated.", "With PBEsol's own bands (conductivity mass 2.3 mₑ) and electronic permittivity (5.0), the mobility would be about 0.85 times as high. With a third as many wavevectors for the carriers, the mobility is 5% higher. That is for the mean. The coarser mesh gives 7.9 along a, 7.2 along b and 12 along c.", "A first run, on a mesh of 8×16×18 wavevectors for the carriers, gave 8.3 cm²/(V s) as a mean over directions, with 5.3 along a, 7.3 along b and 12 along c. Since a third as many gave 12, a second run was made on 12×22×24, and the other numbers here are from that.", "The electrons are scattered so strongly that they may be trapped as polarons and hop. Their mobility would then be far lower than the one calculated.", "The remaining notes are on the crystal's structure and ground state.", "The crystal lies 20 meV per atom above another structure of this formula, a measured one (COD 1528988) in space group P2_1/c."]}, "run_times": {"this_property": ["ABINIT, PBEsol search for band valleys with its ground state (12 atoms, bands with spin–orbit coupling): 74 min on 32 vCPUs (AMD EPYC).", "ABINIT, PBEsol DFPT electron–phonon coupling with its ground state and iterative Boltzmann mobilities, 2 runs (12 atoms, 3×3×3 q-mesh, bands with spin–orbit coupling): 11 h (k-meshes up to 8×16×18 near the band edge) and 15 h (k-meshes up to 12×22×24 near the band edge) on 60 vCPUs (Intel Xeon)."]}}